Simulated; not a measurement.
{"formula": "GdEr4Al15", "space_group": "R-3m", "property": "magnetic moments under pressure", "method": {"name": "r²SCAN, from cells of slightly less and more volume with the shape and atoms relaxed, at 0 K", "program": "our DFT code", "known_error": "In our tests of r²SCAN on three strongly magnetic metals, the net moment's fall with pressure was within 12% of the measured one in two of them, but three times too small in YFe₂, and in 29 crystals whose d ln m/d ln V was 1 or more, another meta-GGA found no magnetic order in half, and typically differed by a factor of two in the rest; none of those tests used our PAW files with 4f in the core."}, "notes": ["The remaining notes are on the crystal's structure and ground state.", "Er is calculated as trivalent, with its 4f electrons held in the core, so their moment and levels are left out. Its PAW file is pslibrary's, regenerated with an added f projector that was set by agreement with VASP.", "r²SCAN can choose the wrong magnetic order in a metal."], "caution": "The crystal's structure or ground state is in some doubt; see the notes after the results.", "structure": {"cell": {"a": 6.054, "c": 35.626}, "sites": [["Gd", "3a", 0, 0, 0], ["Er", "6c", 0, 0, 0.1311], ["Er", "6c", 0, 0, 0.4001], ["Al", "9e", 0.5, 0, 0], ["Al", "18h", 0.1492, 0.8508, 0.7332], ["Al", "18h", 0.1639, 0.8361, 0.1998]], "relaxed_in": "r²SCAN", "starting_structure": "a calculated one from the Materials Project"}, "values": {"log_moment_slope_with_log_volume": 0.05, "hydrostatic_bulk_modulus_GPa": 81.5}, "ground_state": {"method": "r²SCAN", "program": "our DFT code", "energy_above_hull_meV_per_atom": 2, "magnetic_order_without_the_4f_moments_of_Er": "antiferromagnetic"}, "notes_on_the_results": {"notes": ["With 2% less and more volume (steps of 0.02 in ln V), and the shape and atoms relaxed, in the same magnetic order, the pressure changes by +1.70 and −1.56 GPa, which is a bulk modulus of 81.5 GPa. Each 1% of volume changes a by 0.37% and c by 0.26%.", "The integral of the spin density's size, which is 0.39 μB per atom, changes by −0.09% when squeezed and by +0.10% when stretched, so d ln m/d ln V is 0.05.", "The remaining notes are on the crystal's structure and ground state.", "A non-collinear magnetic order, of which none was calculated, is likely to be lower."]}, "run_times": {"this_property": ["Our DFT code, r²SCAN relaxation in a fixed cell, 7 runs (40 atoms, 140 k-points, spin-polarised): from 62 s (1 step) to 2.3 min (4 steps) on 16 vCPUs (AMD EPYC), summing to 12 min."]}}